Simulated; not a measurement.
{"formula": "RbK6NaO", "space_group": "P1", "property": "band gap", "method": {"name": "HSE06, without phonons or spin–orbit coupling", "program": "dft", "known_error": "In our tests HSE06 closed several narrow gaps, of up to 0.3 eV, and an optical one of 0.75 eV. A zero can also be false where the real crystal has a lower symmetry."}, "notes": ["The calculation keeps the crystal's symmetry, so it could miss a gap that needs orbitals or charges to order, or atoms to pair."], "caution": "The crystal's structure or ground state is in some doubt; see the notes after the results.", "structure": {"cell": {"a": 8.34, "b": 8.069, "c": 8.611, "alpha": 89.12, "beta": 60.7, "gamma": 89.12}, "sites": [["Rb", "1a", 0, 0, 0], ["K", "1a", 0.0747, 0.4586, 0.6961], ["K", "1a", 0.0676, 0.8518, 0.4689], ["K", "1a", 0.0727, 0.4435, 0.2683], ["K", "1a", 0.4899, 0.7216, 0.4921], ["K", "1a", 0.4887, 0.3182, 0.2888], ["K", "1a", 0.4862, 0.708, 0.0529], ["Na", "1a", 0.5852, 0.1985, 0.7414], ["O", "1a", 0.2796, 0.5867, 0.3781]], "relaxed_in": "r²SCAN", "starting_structure": "a calculated one from the Alexandria database"}, "values": {"band_gap_eV": 0.0}, "ground_state": {"method": "r²SCAN", "program": "dft", "energy_above_hull_meV_per_atom": 43, "band_gap_eV": 0.0, "magnetic_order": "none"}, "notes_on_the_results": {"notes": ["The remaining notes are on the crystal's structure and ground state.", "The crystal's relaxation moved far from the starting structure."]}, "run_times": {"this_property": ["HSE06 single point with band energies (9 atoms, 36 k-points, bands at 11 k-points): 44 s on 32 vCPUs (Intel Xeon)."]}}